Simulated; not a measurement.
{"formula": "Lu2V2O7", "space_group": "P1", "property": "electric field gradients and quadrupole couplings", "method": {"name": "r²SCAN+U (U = 1 eV on V)", "program": "dft", "known_error": "In our tests on 74 crystals, none a known magnet or with a U, 83 quadrupole couplings lay typically 10% from the measured ones, but small ones can be far off, and in four salts with nearly degenerate d orbitals Fe's Mössbauer splittings were mostly 1.6 to 3 times too large."}, "notes": ["The gradients are for atoms at rest. Vzz is the tensor's principal value of largest size. A coupling is the size of eQVzz/h, for the isotope's tabulated quadrupole moment Q (Stone, IAEA, INDC(NDS)-0833, 2021). A site's number counts its element's sites in the structure's order.", "Spin–orbit coupling is left out, which can move the gradients at and beside Lu. In our tests it moved some heavy elements' by next to nothing, and Bi's in Bi₂Se₃ by over half.", "The gradients are those of the magnetic state, whose order, uneven filling of the orbitals or slight distortion can give a site a gradient or an asymmetry that the structure's symmetry forbids. Where it makes a site's atoms differ, the largest is given. An NQR line leaves out the hyperfine field of that order, which would split it.", "The remaining notes are on the crystal's structure and ground state.", "The crystal's structure is within 0.1 Å of space group P-1.", "In our tests on oxides, the gap in r²SCAN with a U missed measured ones by 0.5 eV on average, and was about as often too wide as too narrow.", "r²SCAN+U can choose the wrong magnetic order, or give one to a crystal that really has none.", "With a U, an order of the d orbitals can distort a crystal far more than it really does."], "caution": "Some of these results are doubtful; see the notes after them.", "values": {"sites": {"Lu1": {"Vzz_1e21_V_per_m2": 14.0, "asymmetry": 0.92, "isotope": "175Lu", "quadrupole_coupling_size_MHz": 1177, "highest_NQR_line_MHz": 229}, "Lu2": {"Vzz_1e21_V_per_m2": -13.5, "asymmetry": 0.95, "isotope": "175Lu", "quadrupole_coupling_size_MHz": 1143, "highest_NQR_line_MHz": 221}, "Lu3": {"Vzz_1e21_V_per_m2": 14.8, "asymmetry": 0.88, "isotope": "175Lu", "quadrupole_coupling_size_MHz": 1245, "highest_NQR_line_MHz": 245}, "Lu4": {"Vzz_1e21_V_per_m2": -13.1, "asymmetry": 1.0, "isotope": "175Lu", "quadrupole_coupling_size_MHz": 1109, "highest_NQR_line_MHz": 212}, "V1": {"Vzz_1e21_V_per_m2": -6.0, "asymmetry": 0.27, "Vzz_axis": "towards a neighbouring O", "isotope": "51V", "quadrupole_coupling_size_MHz": 7.55, "highest_NQR_line_MHz": 1.61}, "V2": {"Vzz_1e21_V_per_m2": 3.73, "asymmetry": 0.42, "Vzz_axis": "at 58° to its shortest bond (to O)", "isotope": "51V", "quadrupole_coupling_size_MHz": 4.69, "highest_NQR_line_MHz": 0.986}, "V3": {"Vzz_1e21_V_per_m2": -0.92, "asymmetry": 0.78, "Vzz_axis": "at 88° to its shortest bond (to O)", "isotope": "51V", "quadrupole_coupling_size_MHz": 1.16, "highest_NQR_line_MHz": 0.232}, "V4": {"Vzz_1e21_V_per_m2": -5.46, "asymmetry": 0.87, "Vzz_axis": "at 74° to its shortest bond (to O)", "isotope": "51V", "quadrupole_coupling_size_MHz": 6.86, "highest_NQR_line_MHz": 1.35}, "O1": {"Vzz_1e21_V_per_m2": -2.78, "asymmetry": 0.89, "isotope": "17O", "quadrupole_coupling_size_MHz": 1.72, "highest_NQR_line_MHz": 0.464}, "O2": {"Vzz_1e21_V_per_m2": -2.96, "asymmetry": 0.39, "isotope": "17O", "quadrupole_coupling_size_MHz": 1.83, "highest_NQR_line_MHz": 0.534}, "O3": {"Vzz_1e21_V_per_m2": 1.37, "asymmetry": 0.5, "isotope": "17O", "quadrupole_coupling_size_MHz": 0.849, "highest_NQR_line_MHz": 0.244}, "O4": {"Vzz_1e21_V_per_m2": 1.82, "asymmetry": 0.51, "isotope": "17O", "quadrupole_coupling_size_MHz": 1.12, "highest_NQR_line_MHz": 0.323}, "O5": {"Vzz_1e21_V_per_m2": -2.63, "asymmetry": 0.7, "isotope": "17O", "quadrupole_coupling_size_MHz": 1.63, "highest_NQR_line_MHz": 0.452}, "O6": {"Vzz_1e21_V_per_m2": 2.68, "asymmetry": 0.76, "isotope": "17O", "quadrupole_coupling_size_MHz": 1.66, "highest_NQR_line_MHz": 0.457}, "O7": {"Vzz_1e21_V_per_m2": -2.96, "asymmetry": 0.91, "isotope": "17O", "quadrupole_coupling_size_MHz": 1.83, "highest_NQR_line_MHz": 0.492}, "O8": {"Vzz_1e21_V_per_m2": 2.67, "asymmetry": 0.67, "isotope": "17O", "quadrupole_coupling_size_MHz": 1.65, "highest_NQR_line_MHz": 0.462}, "O9": {"Vzz_1e21_V_per_m2": -3.1, "asymmetry": 0.6, "isotope": "17O", "quadrupole_coupling_size_MHz": 1.92, "highest_NQR_line_MHz": 0.543}, "O10": {"Vzz_1e21_V_per_m2": 2.31, "asymmetry": 0.74, "isotope": "17O", "quadrupole_coupling_size_MHz": 1.43, "highest_NQR_line_MHz": 0.395}, "O11": {"Vzz_1e21_V_per_m2": 1.62, "asymmetry": 0.75, "isotope": "17O", "quadrupole_coupling_size_MHz": 1.0, "highest_NQR_line_MHz": 0.276}, "O12": {"Vzz_1e21_V_per_m2": -3.15, "asymmetry": 0.45, "isotope": "17O", "quadrupole_coupling_size_MHz": 1.95, "highest_NQR_line_MHz": 0.564}, "O13": {"Vzz_1e21_V_per_m2": 2.51, "asymmetry": 0.86, "isotope": "17O", "quadrupole_coupling_size_MHz": 1.55, "highest_NQR_line_MHz": 0.42}, "O14": {"Vzz_1e21_V_per_m2": 2.62, "asymmetry": 0.87, "isotope": "17O", "quadrupole_coupling_size_MHz": 1.62, "highest_NQR_line_MHz": 0.438}}}, "structure": {"cell": {"a": 5.667, "b": 7.197, "c": 8.057, "alpha": 84.3, "beta": 81.08, "gamma": 70.83}, "sites": [["Lu", "1a", 0, 0, 0], ["Lu", "1a", 0.0175, 0.4924, 0.5005], ["Lu", "1a", 0.6219, 0.8105, 0.8109], ["Lu", "1a", 0.64, 0.3031, 0.3127], ["V", "1a", 0.0523, 0.4843, 0.0976], ["V", "1a", 0.0926, 0.9655, 0.5633], ["V", "1a", 0.5417, 0.3391, 0.7522], ["V", "1a", 0.5778, 0.8231, 0.2194], ["O", "1a", 0.2412, 0.9524, 0.7467], ["O", "1a", 0.2643, 0.4499, 0.2603], ["O", "1a", 0.3076, 0.4206, 0.9065], ["O", "1a", 0.3347, 0.8804, 0.4043], ["O", "1a", 0.3751, 0.8512, 0.0591], ["O", "1a", 0.3978, 0.3476, 0.5732], ["O", "1a", 0.7085, 0.0951, 0.8165], ["O", "1a", 0.709, 0.5104, 0.7255], ["O", "1a", 0.7201, 0.0097, 0.2338], ["O", "1a", 0.7596, 0.5721, 0.3053], ["O", "1a", 0.8716, 0.737, 0.0092], ["O", "1a", 0.9143, 0.2884, 0.0838], ["O", "1a", 0.9286, 0.7866, 0.5938], ["O", "1a", 0.9301, 0.2119, 0.4943]], "relaxed_in": "r²SCAN+U (U = 1 eV on V)", "starting_structure": "a calculated one from the Alexandria database"}, "ground_state": {"method": "r²SCAN+U", "program": "dft", "energy_above_hull_meV_per_atom": 58, "magnetic_order": "ferromagnetic", "kind_of_order_is_decided_in_this_method": false}, "notes_on_the_results": {"notes": ["By Löwdin's projections, V1's d orbitals hold 3.29 electrons, and dxy + dx²−y² − (dxz + dyz)/2 − dz² is −0.46, with z along the axis of Vzz; V2's d orbitals hold 3.23 electrons, and dxy + dx²−y² − (dxz + dyz)/2 − dz² is +0.32, with z along the axis of Vzz; V4's d orbitals hold 3.24 electrons, and dxy + dx²−y² − (dxz + dyz)/2 − dz² is −0.34, with z along the axis of Vzz. These counts move charge from anions to cations, so they compare only between sites with like neighbours, and to about 0.03 electron. A positive imbalance makes Vzz more positive, but uneven p orbitals, which aren't counted, often outweigh it.", "Where the asymmetry is near 1, Vzz's sign and axis say little.", "The remaining notes are on the crystal's structure and ground state.", "The crystal's relaxation began in space group C2/m with 11 atoms in the primitive cell, and didn't keep that symmetry.", "Another structure of this formula, one from the Materials Project in space group Fd-3m, lies 23 meV per atom below the crystal.", "The magnetic order is undecided, since the lowest states are too close to rank with confidence.", "The gap depends on the order: in r²SCAN+U and on the same k-points, another state, with opposed spins and no net moment, has a gap that is 0.13 eV wider.", "The electrons with a U may settle in several states, and this is the lowest that a search found in this cell."]}, "run_times": {"this_property": ["r²SCAN+U single point with electric field gradients (44 atoms, 72 k-points, spin-polarised): 6.5 min on 16 vCPUs (AMD EPYC).", "r²SCAN+U single point (44 atoms, 72 k-points, spin-polarised): 10 min on 16 vCPUs (AMD EPYC).", "Together these used 4.5 vCPU-hours."]}}